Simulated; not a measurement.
{"formula": "CuIn4AlSe8", "space_group": "P-42m", "property": "Bader charges", "method": {"name": "r²SCAN+rVV10, with Bader's analysis of the density", "program": "our DFT code", "known_error": "In our tests on over 100 crystals, our DFT code's and VASP's mean charges of an element differed by 0.01 e in the median, and by about 0.3 e at most, in perchlorates, where our DFT code's match a calculation with all the electrons."}, "notes": ["Sites are numbered by element in the order of the structure's list, and are given only where an element's atoms differ by 0.05 e or more.", "A Bader charge is not an oxidation state: in a salt it's usually smaller, and in an alloy it also counts how the atoms share the space.", "Our own script averages the atoms' charges, and gives any maximum of the density on a bond between two like atoms of a non-metal or metalloid to those atoms.", "The remaining notes are on the crystal's structure and ground state.", "r²SCAN+rVV10 puts Cu's and Ag's filled d levels too high, so such a compound's gap is typically 0.6 to 1.1 eV too narrow, and can close."], "structure": {"cell": {"a": 5.789, "c": 11.211}, "sites": [["Cu", "1a", 0, 0, 0], ["In", "4m", 0, 0.5, 0.2447], ["Al", "1b", 0.5, 0.5, 0.5], ["Se", "4n", 0.2436, 0.2436, 0.3952], ["Se", "4n", 0.2562, 0.2562, 0.8927]], "relaxed_in": "r²SCAN+rVV10", "starting_structure": "a calculated one, made by putting other elements into a structure from the Materials Project or the Crystallography Open Database and relaxing it with the learned potential PET-OMat"}, "values": {"mean_charges_e": {"Cu": 0.4, "In": 1.11, "Al": 2.21, "Se": -0.88}, "charges_of_unlike_sites_e": {"Se1": -1.05, "Se2": -0.72}, "mean_basin_volumes_Å3": {"Cu": 15.5, "In": 21.0, "Al": 6.5, "Se": 33.7}}, "ground_state": {"method": "r²SCAN+rVV10", "program": "our DFT code", "energy_above_hull_meV_per_atom": 8, "magnetic_order": "none"}, "run_times": {"this_property": ["Our DFT code, r²SCAN+rVV10 single point with Bader charges (14 atoms, 100 k-points): 42 s on 4 vCPUs (AMD EPYC)."]}}